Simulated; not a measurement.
{"formula": "C2H5IN6PbS", "space_group": "P2_1/c", "property": "relaxed structure and formation energy", "method": {"name": "r²SCAN+rVV10", "program": "our DFT code", "known_error": "On molecular and organic crystals with hydrogen in our tests, none with a Hubbard U, it put 14 formation energies 0.1 eV per atom below their measured enthalpies, and made volumes 5% too small, on average. Its competing phases and elements may have used any of our builds. Put on one zero, their energies agreed within 0.13 meV per atom in nine of ten, but about one magnetic run in fifty ended in another state."}, "notes": ["The values with spin–orbit coupling rest on a further run, with no atom moved. All the others leave it out. In our tests on six compounds, our DFT code and VASP differed by 0.01 eV per atom on average in the coupling's effect on the formation energy.", "The hull is built from a list of measured and predicted phases of these elements, in the same method. Most of those were relaxed by a learned potential and then loosely by DFT, which in a few left the potential's cell as it was.", "Without spin–orbit coupling, which lowers free atoms of Tl, Pb, Bi and Po, the cohesive energy is too high.", "The formation energy leaves out zero-point energy, which matters with so much hydrogen, and in our tests those of compounds rich in N–H bonds lay 0.06 to 0.19 eV per atom below their measured enthalpies.", "An organic compound can lie far above the hull and still keep, since its bonds change only over high barriers.", "The groups are judged by their atoms' distances, and leave out bonds to metals.", "A label such as C1 counts that element's sites, in the structure's order.", "The formation energy is relative to fcc Pb, graphite, N₂ molecules, H₂ molecules, orthorhombic S₈ and solid I₂.", "Our list of phases has no other structure of this formula, so none was compared.", "Without spin–orbit coupling, the gap in r²SCAN+rVV10 of a halide of Tl or Pb is typically about 10% too narrow.", "With spin–orbit coupling a gap in r²SCAN+rVV10 is usually too narrow, so it needn't be nearer the real one than the gap without."], "caution": "Some of these results are doubtful; see the notes after them.", "structure": {"cell": {"a": 10.174, "b": 11.597, "c": 7.673, "beta": 106.68}, "sites": [["Pb", "4e", 0.1493, 0.159, 0.4263], ["C", "4e", 0.1056, 0.7373, 0.9229], ["C", "4e", 0.2493, 0.6076, 0.8789], ["N", "4e", 0.0604, 0.6343, 0.9523], ["N", "4e", 0.1522, 0.5523, 0.9271], ["N", "4e", 0.2257, 0.7223, 0.8753], ["N", "4e", 0.3054, 0.6959, 0.3191], ["N", "4e", 0.3544, 0.0589, 0.3151], ["N", "4e", 0.3639, 0.5611, 0.8506], ["H", "4e", 0.3386, 0.0734, 0.1789], ["H", "4e", 0.2433, 0.6268, 0.2719], ["H", "4e", 0.3812, 0.6681, 0.4304], ["H", "4e", 0.4457, 0.0951, 0.3837], ["H", "4e", 0.412, 0.6094, 0.7756], ["S", "4e", 0.032, 0.6315, 0.436], ["I", "4e", 0.3623, 0.1225, 0.8366]], "relaxed_in": "r²SCAN+rVV10", "before_relaxation": {"source": "a measured one from the Crystallography Open Database", "space_group": "P2_1/c", "cell": {"a": 10.176, "b": 11.655, "c": 7.763, "beta": 106.44}, "sites": [["Pb", "4e", 0.1494, 0.1582, 0.4266], ["C", "4e", 0.1033, 0.7359, 0.9204], ["C", "4e", 0.2465, 0.6072, 0.8758], ["N", "4e", 0.0585, 0.633, 0.9481], ["N", "4e", 0.1513, 0.5501, 0.922], ["N", "4e", 0.2241, 0.7212, 0.8732], ["N", "4e", 0.3048, 0.6968, 0.3229], ["N", "4e", 0.3537, 0.0568, 0.3088], ["N", "4e", 0.3611, 0.561, 0.8419], ["H", "4e", 0.2814, 0.0943, 0.3106], ["H", "4e", 0.2845, 0.6253, 0.3244], ["H", "4e", 0.3752, 0.7175, 0.29], ["H", "4e", 0.4215, 0.0918, 0.2865], ["H", "4e", 0.4316, 0.6014, 0.8413], ["S", "4e", 0.0293, 0.634, 0.4329], ["I", "4e", 0.3585, 0.1241, 0.8324]]}}, "values": {"formation_energy_eV_per_atom": -0.063, "energy_above_hull_meV_per_atom": 256, "cohesive_energy_eV_per_atom": 4.03, "band_gap_eV": 3.31, "gap_is_direct": false, "least_direct_gap_eV": 3.33, "density_g_per_cm3": 3.67, "volume_Å3_per_atom": 13.55, "magnetic_order": "none", "formation_energy_with_spin_orbit_eV_per_atom": -0.044, "band_gap_with_spin_orbit_eV": 2.92, "least_direct_gap_with_spin_orbit_eV": 2.96, "covalent_groups_of_non_metals_per_formula_unit": {"C2H5N6S": 1}, "dimensions_of_bonding": 2, "is_polar": false, "nearest_neighbours_Å": {"N–H": 1.02, "C–N": 1.32, "C–S": 1.71, "Pb–N": 2.45, "H–I": 2.68}, "neighbours": {"Pb": "3 N (1 at 2.45, 1 at 2.58 and 1 at 2.73 Å), 2 S at 2.88 and 3.40 Å and 2 I at 3.30 and 3.53 Å [distorted PbN₃S₂I₂ pentagonal bipyramid; 2 more N at 3.51 to 3.54 Å]", "C1": "2 N at 1.32 and 1.38 Å (108° apart) and 1 S at 1.71 Å", "C2": "3 N (1 at 1.32, 1 at 1.35 and 1 at 1.36 Å)", "N1 and N2": "1 C at 1.32 Å, 1 N at 1.38 Å (C–N–N 107 to 108°) and 1 Pb at 2.45 to 2.58 Å", "N3": "2 C at 1.35 and 1.38 Å and 1 N at 1.39 Å", "N4": "2 H at 1.02 Å (107° apart) and 1 N at 1.39 Å", "N5": "2 H at 1.02 Å (108° apart), 1 N at 1.42 Å and 1 Pb at 2.73 Å (N–N–Pb 112°)", "N6": "1 H at 1.02 Å, 1 C at 1.36 Å and 1 N at 1.42 Å (C–N–N 114°)", "H1 and H3": "1 N at 1.02 Å, facing 1 I at 2.76 to 2.77 Å (N–H···I 161 to 166°)", "H2": "1 N at 1.02 Å, facing 1 N at 2.62 Å (N–H···N 120°)", "H4": "1 N at 1.02 Å, facing 1 N at 2.41 Å (N–H···N 140°)", "H5": "1 N at 1.02 Å, facing 1 I at 2.68 Å (N–H···I 144°)", "S": "1 C at 1.71 Å and 2 Pb at 2.88 and 3.40 Å", "I": "1 H at 2.68 Å (bonded to another atom) and 2 Pb at 3.30 and 3.53 Å (Pb–I–Pb 80°)"}, "shortest_distances_of_other_pairs_Å": {"Pb–C": 3.26}, "lowest_mixture_of_other_formulas": [{"formula": "NH4I", "space_group": "P4/nmm", "share_of_atoms": 0.375, "formation_energy_eV_per_atom": -0.499, "structure_is_from": "the Materials Project"}, {"formula": "N2", "space_group": "P4_2/mnm", "share_of_atoms": 0.25, "formation_energy_eV_per_atom": -0.047, "structure_is_from": "the Materials Project"}, {"formula": "C3H6N6", "space_group": "P2_1/c", "share_of_atoms": 0.156, "formation_energy_eV_per_atom": -0.23}, {"formula": "PbS", "space_group": "Fm-3m", "share_of_atoms": 0.125, "formation_energy_eV_per_atom": -0.671, "structure_is_from": "the Materials Project"}, {"formula": "C", "share_of_atoms": 0.094}], "energy_above_that_mixture_meV_per_atom": 256}, "measured": ["The calculation began from the structure of COD 4303529 (Cheng et al., Inorganic Chemistry, 2009, doi:10.1021/ic901653y).", "Measured: volume 13.80 Å³/atom (293 K, diffraction)."], "notes_on_the_results": {"notes": ["DFT reaches this structure both by itself and after a learned potential has taken the relaxation's first steps. No distortion of lower symmetry was looked for, except any that an order of spins or orbitals brings, so the crystal may be unstable against one.", "Through its 3 N, 2 S and 2 I, Pb shares edges with 2 Pb and 1 C, and corners with 2 C. Through its 2 N and 1 S, C1 shares an edge with 1 Pb, and corners with 1 Pb and 1 C (C–N–C 106°). Through its 3 N, C2 shares corners with 1 Pb and 1 C (C–N–C 106°).", "The strongest bonds, judged by their lengths, form layers, and the shortest contact between those is N–H at 2.41 Å. Between atoms other than H it is N–N at 3.25 Å.", "The relaxed crystal is itself among the listed phases, one from the Materials Project, and the Materials Project or the COD lists a sample in its space group.", "No moments survive from a start with parallel spins.", "The band gap is indirect, from Γ to a point near k = (0.37, 0, −0.14). At their nearest, the two edges' k-points lie 0.24 Å⁻¹ apart. The least direct gap lies at Γ. Here k is in the reciprocal axes of the conventional cell.", "Its band edges weren't searched for again with spin–orbit coupling, so its gap with that may be too wide."]}, "run_times": {"relaxation_and_ground_state": ["The learned potential PET-MAD, first guess at the structure, which DFT may not use (64 atoms): 56 s on 4 vCPUs (AMD EPYC).", "Our DFT code, r²SCAN+rVV10 single point, 3 runs (64 atoms): from 13 s (8 k-points) to 19 s (12 k-points, spin-polarised) on 16 vCPUs (AMD EPYC), summing to 50 s.", "Our DFT code, r²SCAN+rVV10 relaxation, 4 runs (64 atoms): from 23 s (8 k-points, 6 steps) to 44 s (8 k-points, 15 steps) on 16 vCPUs (AMD EPYC), summing to 2.2 min.", "Our DFT code, r²SCAN+rVV10 single point with band energies, 3 runs (64 atoms, 12 k-points): from 19 s (bands at 20 k-points) to 35 s (bands at 59 k-points) on 16 vCPUs (AMD EPYC), summing to 78 s.", "Our DFT code, r²SCAN+rVV10+SOC single point with band energies (64 atoms, 8 k-points, bands at 14 k-points): 43 s on 16 vCPUs (AMD EPYC).", "Together these used 85 vCPU-minutes."]}}